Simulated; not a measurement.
{"formula": "V5Si3", "space_group": "I4/mcm", "property": "relaxed structure and ground state", "method": {"name": "optB86b-vdW", "program": "VASP 6.6.1", "in_general": "The crystal is relaxed with density functional theory in VASP, a plane-wave PAW code, using optB86b-vdW, a nonlocal van der Waals functional, with spin. DFT starts from a learned potential's guess (PET-MAD or PET-OMat) where that lies near the starting structure, and from the starting structure too where the guess goes far. A few collinear magnetic orders are tried wherever a moment survives, and the relaxation keeps the starting symmetry unless such an order lowers it. All this is at 0 K, for perfectly ordered crystals, without zero-point energy, spin–orbit coupling or a Hubbard U. VASP gives the energies, forces and stresses, and our own optimiser moves the atoms and the cell, with the stress corrected for the finite cutoff."}, "structure": {"cell": {"a": 9.361, "c": 4.705}, "sites": [["V", "4b", 0, 0.5, 0.25], ["V", "16k", 0.0747, 0.2251, 0], ["Si", "4a", 0, 0, 0.25], ["Si", "8h", 0.1659, 0.6659, 0]], "relaxed_in": "optB86b-vdW", "starting_structure": "a measured one from the Crystallography Open Database", "before_relaxation": {"space_group": "I4/mcm", "cell": {"a": 9.429, "c": 4.756}, "sites": [["V", "4b", 0, 0.5, 0.25], ["V", "16k", 0.074, 0.223, 0], ["Si", "4a", 0, 0, 0.25], ["Si", "8h", 0.17, 0.67, 0]]}}, "values": {"volume_Å3_per_atom": 12.88, "density_g_per_cm3": 5.46, "formation_energy_eV_per_atom": -0.573, "band_gap_eV": 0.0, "magnetic_order": "none"}, "measured": ["Measured at an unlisted temperature: a = 9.429 Å and c = 4.756 Å (Acta Chemica Scandinavica 9, 1107, 1955; COD 1539602). The relaxed volume is 2.5% smaller. In the measured cell, the relaxed fractional coordinates put every atom within 0.06 Å of its measured place."], "notes_on_the_results": {"notes": ["Relaxed V₅Si₃: space group I4/mcm, 16 atoms in the primitive cell, 12.88 Å³ per atom, 5.46 g/cm³", "Neighbours: V1 has 10 V (2 at 2.35 and 8 at 2.91 Å) and 4 Si at 2.49 Å. V2 has 6 Si at 2.47 to 2.70 Å and 9 V at 2.65 to 3.14 Å. Si1 has 2 Si at 2.35 Å and 8 V at 2.51 Å. Si2 has 10 V (2 at 2.47, 4 at 2.49 and 4 at 2.70 Å).", "Formation energy: −0.573 eV per atom, from bcc V (space group Im-3m) and Si (space group Fd-3m).", "Magnetism: no moments. No lower state came from starting with parallel or opposed spins.", "Band gap (optB86b-vdW): none, so it is a metal. The density of states at the Fermi level, averaged over about 0.1 eV, is 0.64 per eV per atom."]}, "run_times": {"this_calculation": ["VASP, optB86b-vdW single point, 16 runs: from 61 s (16 atoms, 160 k-points, light settings) to 8.2 min (32 atoms, 80 k-points, spin-polarised, light settings) on 32 vCPUs, summing to 54 min.", "The learned potential PET-OMat, finite-difference Hessian to precondition DFT's relaxation (16 atoms): 6 s on 4 vCPUs (AMD EPYC).", "VASP, optB86b-vdW relaxation (16 atoms, 160 k-points, 3 steps): 3.7 min on 32 vCPUs (Intel Xeon).", "VASP, optB86b-vdW single point with band energies (16 atoms, 320 k-points, bands at 82 k-points): 4.0 min on 32 vCPUs (Intel Xeon).", "Together these used 33 vCPU-hours."]}}